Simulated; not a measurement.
{"formula": "ZnIn2S4", "space_group": "I-42m", "property": "band gap", "method": {"name": "HSE06, without phonons or spin–orbit coupling, but for the values that name the coupling", "program": "dft", "known_error": "In our tests on 150 semiconductors to which it gave 1 to 4 eV, HSE06 missed the measured gap by 0.3 eV on average, and was up to about 1 eV too narrow in ionic ones."}, "caution": "The crystal's structure or ground state is in some doubt; see the notes after the results.", "values": {"band_gap_eV": 2.53, "gap_type": "direct", "valence_top_at": "Γ", "conduction_bottom_at": "Γ", "least_direct_gap_eV": 2.53, "band_gap_with_spin_orbit_eV": 2.51}, "measured": ["Measured on ZnIn2S4 (P63mc): band gap 2.46 eV (powder, diffuse reflectance).", "Measured on ZnIn2S4 (phase not stated): band gap 2.96 eV (single crystal, 80 K, cathodoluminescence).", "Measured on ZnIn2S4 (hexagonal, P63mc): band gap 2.4 eV (powder, UV-vis diffuse reflectance).", "Measured on ZnIn2S4 (layered): band gap 2.96 eV (77 K, E perpendicular to c, reflectivity).", "Measured on ZnIn2S4 (phase not stated): optical gap 2.43 eV (powder, direct, hydrothermal microspheres, UV-Vis DRS Tauc plot).", "Measured on ZnIn2S4 (hexagonal, P63mc): optical gap 2.44 eV (powder, hydrothermal flower-like particles about 1 um across, approximate value, UV-vis diffuse reflectance)."], "structure": {"cell": {"a": 5.593, "c": 10.892}, "sites": [["Zn", "2a", 0, 0, 0], ["In", "4d", 0, 0.5, 0.25], ["S", "8i", 0.2479, 0.2479, 0.3873]], "relaxed_in": "r²SCAN", "starting_structure": "a calculated one from the Open Quantum Materials Database"}, "ground_state": {"method": "r²SCAN", "program": "dft", "energy_above_hull_meV_per_atom": 11, "band_gap_eV": 1.95, "magnetic_order": "none"}, "notes_on_the_results": {"notes": ["The gap with spin–orbit coupling is HSE06's, less the 0.02 eV that the coupling takes from the gap in r²SCAN on this structure.", "The remaining notes are on the crystal's structure and ground state.", "Another structure of this formula, one from the Materials Project in space group Fd-3m, lies 11 meV per atom below the crystal."]}, "run_times": {"this_property": ["HSE06 single point with band energies (7 atoms, 75 k-points, bands at 3 k-points): 20 s on 16 vCPUs (Intel Xeon).", "r²SCAN+SOC single point with band energies (7 atoms, 75 k-points, with a search for the band edges over many further k-points): 15 s on 16 vCPUs (Intel Xeon).", "Together these used 9.3 vCPU-minutes.", "Of these, the runs added for a study of the band edges with spin–orbit coupling (methods run: r²SCAN+SOC) used 4.0 vCPU-minutes.", "A calculation may also rest on runs that weren't added for it."]}}